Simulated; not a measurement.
{"material": "amorphous SiO₂/largely crystalline HfO₂ with an oxide layer of 50% Mg and 50% Sr", "family": "dipole layers between amorphous silica and largely crystalline hafnia", "design": {"dopant": "Mg", "codopant": "Sr", "share": 50}, "added_cations_1e14_per_cm2": {"Mg": 3.63, "Sr": 3.63}, "method": "Learned potentials made this structure. NEP89 quenched the two films, and PET-MAD relaxed them, and then, with every mass set to 25 u, melted the middle of the stack at 5000 K, held it at 3200 K for 4.5 ps, cooled it to 1400 K in 9 ps and then to 100 K, and relaxed it. r²SCAN at 500 eV (PAW, Γ point, dipole correction) then relaxed it for up to 12 steps, towards 0.12 eV/Å. Atoms tagged 0 stayed where the potentials put them, and those tagged 2 moved as one body. The undoped stacks' and crystalline oxides' values were calculated beforehand in the DFT code, with the same PAW files. A threshold shift is the vacuum step of a blank, which is the same stack with a layer of HfO₂, less this stack's.", "check_against_measurements": "This method missed its check: for six elements, differences between mean shifts were 0.32 V off, where 0.25 was allowed and predicting no change gives 0.44. That supports a large change's direction, and not its size. The other quantities are unchecked. Measured with Sr alone, in other stacks: the most negative of five caps of unknown dose (Kirsch et al., Applied Physics Letters, 2008), whose shifts were 0.25 to 0.6 V in size (Sivasubramani et al., VLSI Symposium 2007).", "limits": "There is no silicon channel, gate metal or fixed charge, and the layer was put at the interface by hand. The potentials have no explicit long-range electrostatics. PET-MAD's energies favour large dipoles more than r²SCAN's do, so it probably exaggerates differences between layers. The slab's free faces can set its gap. The melt's height is fixed by an assumed volume for each oxide, which the added thickness mostly repeats.", "note": "This is one small glass. Its step scatters from glass to glass by 0.6 to 1.2 V, depending on the layer, so only the mean of many is a prediction. A state's shares are as the DFT code divides it among the atoms, and another division would give other shares.", "zero_of_the_shifts": "The blank only adds HfO₂ to HfO₂, which should shift nothing, yet its vacuum step lies 0.26 ± 0.05 V from that of the stack with no layer, for an unknown cause. So the zero of these shifts is unsure by about that much, and those from the blank were mostly more negative than the measured ones.", "threshold_shift_of_all_cells_V": {"mean": -0.717, "standard_error": 0.08, "cells": 128, "mean_from_the_stack_with_no_layer": -0.452}, "r2SCAN": {"vacuum_step_hafnia_less_silica_eV": 1.331, "slab_gap_eV": 3.092, "highest_filled_state_shares": {"O": 0.94, "Si": 0.0, "Hf": 0.06, "Sr": 0.0, "Mg": 0.0}, "lowest_empty_state_shares": {"O": 0.67, "Si": 0.25, "Hf": 0.0, "Sr": 0.06, "Mg": 0.01}, "threshold_shift_V": -1.785, "largest_force_left_eV_per_angstrom": 0.067, "dopants": {"Mg": {"effective_coordination_number": 4.3, "oxygen_bond_angstrom": 2.001, "share_of_its_oxygens_on_Si": 0.71, "share_of_its_oxygens_on_Hf": 0.5}, "Sr": {"effective_coordination_number": 5.46, "oxygen_bond_angstrom": 2.571, "share_of_its_oxygens_on_Si": 0.87, "share_of_its_oxygens_on_Hf": 0.3}}, "Si_O_Si_bridges": 40, "oxygens_on_one_Si": 17, "O_O_bonds": 0}, "structure_from_the_learned_potentials": {"cell_angstrom": [10.5, 10.5, 29.0], "elements": "O O Si Si Si O O O Si O O Si O O Si O Si O Si Si O O O O O Si O Si O O O O Si O Si Si O O Si O O O O Si O O O O O O Si O O Si O O O O O O Si O Si O Si Si O O O Si Si O O O O O O O Hf O O Hf O Hf O Hf Hf O Hf O Hf Hf O O Hf O O O Hf O O O O O O Hf O O Hf O O Hf O O Hf O Hf O Hf O Hf Hf Hf O Hf O Hf O O O Hf O O O O O O O O O Hf O O Hf O Sr O O Mg O O Sr Mg O Sr O O Sr Mg Mg", "tags": "1110001110011001101110100001111000000010001001111010111100111110101110002211112111212211122112112221222112211121111121111221221112121211221111121111111111111111", "positions_angstrom": [[6.009, 10.48, 14.242], [9.249, 9.966, 11.351], [3.181, 3.524, 15.045], [5.177, 0.056, 7.1], [10.236, 8.836, 7.486], [8.065, 0.122, 8.8], [4.994, 4.361, 11.09], [0.779, 0.697, 10.615], [5.907, 3.066, 11.375], [1.141, 4.42, 7.88], [4.697, 5.555, 5.92], [2.036, 3.125, 12.178], [5.633, 2.056, 10.126], [2.021, 5.082, 5.515], [1.091, 3.98, 6.314], [3.048, 0.441, 13.659], [6.277, 9.225, 15.258], [6.965, 6.523, 7.063], [8.801, 9.61, 9.85], [4.86, 5.177, 9.709], [1.147, 6.169, 9.873], [5.476, 10.496, 8.663], [8.285, 6.342, 9.536], [4.266, 1.364, 6.701], [8.49, 2.088, 7.071], [3.159, 6.142, 6.046], [2.283, 10.496, 5.73], [5.172, 0.484, 10.159], [3.127, 3.337, 13.378], [1.501, 4.596, 11.759], [5.636, 6.631, 9.988], [9.384, 10.019, 6.69], [2.674, 8.983, 6.244], [4.204, 9.258, 6.821], [2.622, 1.268, 6.714], [8.585, 3.684, 6.727], [8.774, 4.814, 7.907], [2.877, 6.382, 7.633], [2.225, 1.08, 9.966], [6.706, 0.15, 6.494], [2.934, 7.616, 5.362], [1.292, 8.655, 7.075], [0.482, 10.206, 13.189], [8.154, 0.487, 7.222], [1.854, 2.555, 6.135], [3.205, 6.824, 11.588], [3.305, 4.838, 9.468], [5.18, 3.97, 18.659], [7.366, 3.855, 11.35], [9.471, 7.399, 7.294], [7.546, 4.931, 12.682], [7.084, 4.106, 6.136], [7.514, 6.479, 11.93], [10.336, 0.706, 12.05], [5.901, 10.224, 11.35], [7.586, 8.544, 10.167], [10.009, 3.853, 5.881], [5.543, 4.683, 8.283], [1.601, 9.752, 18.394], [0.746, 6.872, 12.631], [1.751, 6.239, 11.532], [9.096, 4.613, 12.936], [1.811, 10.077, 14.194], [2.164, 1.002, 8.273], [7.134, 7.032, 10.459], [2.068, 5.464, 8.696], [0.672, 2.3, 12.588], [3.533, 0.173, 10.374], [6.535, 4.879, 13.864], [8.352, 6.4, 7.926], [6.032, 5.204, 6.81], [10.206, 9.215, 9.067], [9.385, 3.396, 21.994], [1.88, 10.256, 21.375], [6.912, 1.723, 17.817], [9.369, 2.376, 15.683], [8.92, 1.427, 12.603], [0.433, 2.298, 17.877], [3.322, 8.657, 21.823], [1.238, 4.887, 17.732], [7.586, 4.671, 19.959], [0.238, 3.854, 16.322], [9.964, 8.74, 23.638], [5.876, 3.762, 20.622], [1.91, 1.662, 23.3], [3.091, 1.62, 21.637], [8.85, 1.822, 17.602], [4.97, 5.742, 20.805], [0.392, 8.858, 16.988], [4.139, 3.438, 21.79], [8.697, 1.477, 21.789], [0.498, 0.307, 19.743], [3.534, 8.31, 19.754], [6.821, 4.813, 22.534], [5.977, 10.475, 20.702], [3.04, 2.918, 17.849], [9.776, 7.09, 21.753], [7.223, 7.803, 23.565], [5.947, 6.677, 22.613], [2.1, 7.731, 16.717], [9.89, 10.232, 21.498], [1.515, 3.612, 21.5], [1.991, 8.708, 23.454], [6.849, 2.041, 21.09], [6.854, 8.004, 14.353], [0.637, 6.983, 23.214], [1.734, 6.872, 21.515], [1.818, 1.757, 19.987], [5.529, 7.292, 19.594], [2.653, 4.895, 19.773], [1.903, 5.087, 23.523], [1.503, 6.843, 14.84], [1.798, 2.791, 15.511], [5.818, 2.213, 12.709], [7.836, 8.908, 18.152], [5.688, 9.229, 18.729], [8.73, 5.3, 21.755], [0.454, 5.152, 14.907], [1.019, 3.67, 19.472], [4.71, 1.432, 19.838], [3.377, 4.913, 17.952], [3.034, 5.233, 21.814], [0.522, 3.445, 23.194], [7.393, 6.992, 21.063], [8.393, 8.6, 22.16], [9.906, 1.48, 23.482], [3.655, 8.87, 17.733], [10.092, 5.053, 20.01], [1.262, 10.361, 15.719], [7.39, 10.393, 22.158], [4.871, 1.968, 17.892], [9.926, 5.271, 23.535], [2.346, 8.532, 14.061], [5.407, 8.448, 21.376], [7.797, 9.486, 20.019], [4.419, 6.686, 17.94], [3.952, 6.823, 22.875], [4.318, 0.081, 22.061], [2.573, 2.481, 10.761], [10.404, 7.878, 15.274], [8.75, 5.695, 18.664], [9.549, 7.643, 18.045], [3.799, 0.346, 17.29], [0.698, 10.33, 23.088], [7.413, 9.638, 16.354], [5.82, 6.192, 15.71], [4.462, 2.675, 15.579], [3.283, 5.085, 15.604], [4.672, 1.417, 14.089], [9.543, 10.34, 17.896], [7.098, 6.943, 18.213], [9.148, 8.045, 13.253], [9.535, 2.875, 13.749], [4.937, 8.627, 16.018], [4.19, 8.821, 12.484], [9.456, 1.715, 19.837], [8.955, 4.194, 17.451], [9.738, 4.398, 10.565], [7.061, 0.658, 12.674], [2.045, 1.332, 16.944]]}, "structure_after_r2SCAN": {"cell_angstrom": [10.5, 10.5, 29.0], "elements": "O O Si Si Si O O O Si O O Si O O Si O Si O Si Si O O O O O Si O Si O O O O Si O Si Si O O Si O O O O Si O O O O O O Si O O Si O O O O O O Si O Si O Si Si O O O Si Si O O O O O O O Hf O O Hf O Hf O Hf Hf O Hf O Hf Hf O O Hf O O O Hf O O O O O O Hf O O Hf O O Hf O O Hf O Hf O Hf O Hf Hf Hf O Hf O Hf O O O Hf O O O O O O O O O Hf O O Hf O Sr O O Mg O O Sr Mg O Sr O O Sr Mg Mg", "tags": "1110001110011001101110100001111000000010001001111010111100111110101110002211112111212211122112112221222112211121111121111221221112121211221111121111111111111111", "positions_angstrom": [[6.095, 10.631, 14.127], [9.252, 10.039, 11.332], [3.304, 3.69, 14.873], [5.177, 0.056, 7.1], [10.236, 8.836, 7.486], [8.065, 0.122, 8.8], [5.017, 4.432, 11.072], [0.766, 0.787, 10.517], [5.95, 3.14, 11.287], [1.141, 4.42, 7.88], [4.697, 5.555, 5.92], [2.101, 3.223, 12.086], [5.634, 2.12, 10.049], [2.021, 5.082, 5.515], [1.091, 3.98, 6.314], [3.138, 0.553, 13.464], [6.34, 9.319, 15.047], [6.965, 6.523, 7.063], [8.811, 9.63, 9.851], [4.852, 5.232, 9.692], [1.148, 6.225, 9.809], [5.476, 10.496, 8.663], [8.292, 6.357, 9.526], [4.266, 1.364, 6.701], [8.49, 2.088, 7.071], [3.159, 6.142, 6.046], [2.283, 10.496, 5.73], [5.178, 0.544, 10.142], [3.248, 3.46, 13.213], [1.526, 4.683, 11.685], [5.637, 6.69, 9.905], [9.384, 10.019, 6.69], [2.674, 8.983, 6.244], [4.204, 9.258, 6.821], [2.622, 1.268, 6.714], [8.585, 3.684, 6.727], [8.774, 4.814, 7.907], [2.877, 6.382, 7.633], [2.247, 1.133, 9.941], [6.706, 0.15, 6.494], [2.934, 7.616, 5.362], [1.292, 8.655, 7.075], [0.54, 10.308, 13.069], [8.154, 0.487, 7.222], [1.854, 2.555, 6.135], [3.253, 6.856, 11.492], [3.311, 4.834, 9.441], [5.307, 4.183, 18.419], [7.397, 3.942, 11.23], [9.471, 7.399, 7.294], [7.593, 4.993, 12.588], [7.084, 4.106, 6.136], [7.469, 6.534, 11.887], [10.381, 0.817, 11.965], [5.953, 10.297, 11.303], [7.602, 8.569, 10.148], [10.009, 3.853, 5.881], [5.543, 4.683, 8.283], [1.719, 9.983, 18.174], [0.767, 7.01, 12.494], [1.772, 6.325, 11.454], [9.16, 4.719, 12.777], [1.91, 10.192, 14.014], [2.164, 1.002, 8.273], [7.13, 7.064, 10.417], [2.068, 5.464, 8.696], [0.748, 2.389, 12.498], [3.55, 0.242, 10.355], [6.646, 4.907, 13.816], [8.352, 6.4, 7.926], [6.032, 5.204, 6.81], [10.206, 9.215, 9.067], [9.504, 3.633, 21.762], [1.998, 10.494, 21.143], [7.016, 1.861, 17.58], [9.486, 2.523, 15.509], [8.98, 1.6, 12.421], [0.564, 2.474, 17.676], [3.44, 8.894, 21.592], [1.35, 5.085, 17.496], [7.696, 4.91, 19.722], [0.358, 4.011, 16.129], [10.082, 8.978, 23.407], [6.001, 4.002, 20.405], [2.028, 1.899, 23.068], [3.209, 1.857, 21.405], [8.955, 2.029, 17.436], [5.086, 5.978, 20.576], [0.496, 9.042, 16.818], [4.257, 3.676, 21.558], [8.815, 1.715, 21.558], [0.634, 0.538, 19.528], [3.651, 8.549, 19.532], [6.939, 5.05, 22.303], [6.093, 10.707, 20.491], [3.153, 3.135, 17.629], [9.894, 7.328, 21.521], [7.341, 8.04, 23.333], [6.066, 6.914, 22.382], [2.195, 7.893, 16.548], [10.009, 10.469, 21.267], [1.633, 3.85, 21.269], [2.109, 8.945, 23.222], [6.97, 2.276, 20.842], [6.758, 8.115, 14.023], [0.755, 7.22, 22.982], [1.852, 7.109, 21.283], [1.939, 1.988, 19.762], [5.674, 7.512, 19.375], [2.759, 5.131, 19.546], [2.021, 5.325, 23.291], [1.601, 6.978, 14.725], [1.923, 2.947, 15.318], [5.907, 2.298, 12.616], [7.964, 9.109, 17.942], [5.813, 9.428, 18.472], [8.848, 5.537, 21.523], [0.574, 5.275, 14.682], [1.137, 3.895, 19.26], [4.813, 1.647, 19.607], [3.494, 5.13, 17.752], [3.152, 5.47, 21.583], [0.64, 3.682, 22.963], [7.502, 7.225, 20.826], [8.511, 8.837, 21.928], [10.024, 1.717, 23.25], [3.761, 9.068, 17.542], [10.207, 5.272, 19.776], [1.383, 10.504, 15.532], [7.508, 10.63, 21.926], [4.973, 2.168, 17.674], [10.045, 5.508, 23.303], [2.427, 8.641, 13.88], [5.525, 8.685, 21.145], [7.901, 9.687, 19.805], [4.537, 6.895, 17.739], [4.07, 7.061, 22.643], [4.436, 0.318, 21.83], [2.585, 2.565, 10.656], [10.489, 8.002, 15.138], [8.879, 5.902, 18.432], [9.673, 7.847, 17.89], [3.919, 0.54, 17.051], [0.816, 10.567, 22.856], [7.584, 9.602, 16.046], [5.949, 6.308, 15.608], [4.591, 2.855, 15.406], [3.395, 5.267, 15.385], [4.738, 1.519, 13.976], [9.627, 10.534, 17.656], [7.221, 7.139, 17.976], [9.18, 8.115, 13.167], [9.618, 3.004, 13.625], [4.997, 8.76, 15.795], [4.429, 8.757, 12.532], [9.569, 1.935, 19.603], [9.073, 4.385, 17.234], [9.795, 4.324, 10.494], [7.149, 0.759, 12.573], [2.153, 1.5, 16.754]]}, "run_times": ["melt and quench of 2 cells with the learned potential PET-MAD, 64 runs (160 atoms): 1,977 to 6,755 s each on 4 vCPUs (AMD EPYC, Intel Xeon).", "r²SCAN relaxation, 128 runs (160 atoms): 87 to 1,146 s each on 16 vCPUs (AMD EPYC, Intel Xeon).", "HSE06 single point, 4 runs (160 atoms): 406 to 487 s each on 16 vCPUs (AMD EPYC)."]}